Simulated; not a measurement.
{"formula": "Pb2HgF6", "space_group": "Immm", "property": "band gap under pressure", "method": {"name": "r²SCAN, from cells of slightly less and more volume with the shape and atoms relaxed, at 0 K", "program": "dft", "known_error": "In our tests of r²SCAN on nine mostly stiff crystals without moments, the gap's dE/d ln V was on average 1.0 eV from the measured one and its dE/dP 7 meV per GPa, though a soft crystal's error per GPa can be many times that."}, "notes": ["The slopes leave out spin–orbit coupling, which can change them.", "The remaining notes are on the crystal's structure and ground state.", "Without spin–orbit coupling, the gap in r²SCAN of a halide of Tl or Pb is typically about 10% too narrow."], "caution": "Some of these results are doubtful; see the notes after them.", "values": {"gap_slope_with_pressure_meV_per_GPa": -2.5, "gap_slope_with_log_volume_eV": 0.21, "least_direct_gap_slope_with_log_volume_eV": -1.03, "hydrostatic_bulk_modulus_GPa": 81.7}, "structure": {"cell": {"a": 4.129, "b": 5.779, "c": 12.221}, "sites": [["Pb", "4i", 0, 0, 0.3372], ["Hg", "2a", 0, 0, 0], ["F", "4h", 0, 0.2595, 0.5], ["F", "8l", 0, 0.2432, 0.1577]], "relaxed_in": "r²SCAN", "starting_structure": "a calculated one from the Alexandria database"}, "ground_state": {"method": "r²SCAN", "program": "dft", "energy_above_hull_meV_per_atom": 0, "band_gap_eV": 3.18, "band_gap_with_spin_orbit_eV": 3.11, "magnetic_order": "none"}, "notes_on_the_results": {"notes": ["With 2% less and more volume (steps of 0.02 in ln V), and the shape and atoms relaxed, the pressure changes by +1.73 and −1.54 GPa, which is a bulk modulus of 81.7 GPa. Each 1% of volume changes a by 0.43%, b by 0.26% and c by 0.30%.", "The r²SCAN gap changes by −2 meV when squeezed and by +7 meV when stretched, so dE/d ln V is 0.21 eV and dE/dP is −2.5 meV per GPa. The two sides differ, so that slope is rough.", "The least direct gap changes by +22 meV when squeezed and by −19 meV when stretched, so its dE/d ln V is −1.03 eV and its dE/dP is 12.6 meV per GPa.", "Its elastic constants give a hydrostatic bulk modulus of 77.3 GPa instead, so the modulus and any slopes are rough.", "A slope of under 1 eV in the volume is within the method's error, so even its sign is unsure."]}, "run_times": {"this_property": ["r²SCAN relaxation in a fixed cell, 8 runs (9 atoms, 243 k-points): from 7 s (1 step) to 19 s (4 steps) on 16 vCPUs (Intel Xeon), summing to 94 s.", "r²SCAN single point with band energies, 3 runs (9 atoms, 64 k-points): from 10 s to 16 s (both of those: bands at 34 k-points) on 4 vCPUs (Intel Xeon), summing to 40 s.", "Together these used 28 vCPU-minutes."]}}